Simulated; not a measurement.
{"formula": "Ni2Au2In", "space_group": "P4/mbm", "property": "plasma frequency and Fermi velocity", "method": {"name": "r²SCAN", "program": "The DFT code and BoltzTraP2 26.3.1", "known_error": "In our tests on 28 metals, its plasma frequencies missed the measured ones by 13% in the median and were mostly too high, most of all in the magnets Fe and FeSn, at 1.7 and 2.6 times the measured."}, "notes": ["BoltzTraP2 interpolated the bands from 140 irreducible k-points. The sums over the Fermi surface are at 300 K, without spin–orbit coupling. The plasma frequency is Drude's, unscreened. All electrons are taken to have one mean free path λ, which isn't calculated. Correlations that make electrons heavier are left out."], "values": {"plasma_frequency_eV": 3.91, "rms_fermi_velocity_1e5_m_per_s": 4.56, "resistivity_times_mean_free_path_1e-16_ohm_m2": 16.6, "lowest_plasma_frequency_eV": 3.74, "highest_plasma_frequency_eV": 4.23, "resistivity_times_mean_free_path_along_best_axis_1e-16_ohm_m2": 15.2, "resistivity_times_mean_free_path_along_worst_axis_1e-16_ohm_m2": 17.3}, "structure": {"cell": {"a": 6.521, "c": 3.686}, "sites": [["Ni", "4g", 0.1282, 0.6282, 0], ["Au", "4h", 0.3353, 0.8353, 0.5], ["In", "2a", 0, 0, 0]], "relaxed_in": "r²SCAN", "starting_structure": "a calculated one from the Alexandria database"}, "ground_state": {"method": "r²SCAN", "program": "dft", "energy_above_hull_meV_per_atom": 113, "magnetic_order": "none"}, "notes_on_the_results": {"notes": ["The plasma frequency is 3.74 eV in the ab plane and 4.23 along c, with a root mean square of 3.91. On their own k-mesh, these sums have 0.44 states per eV and atom at the Fermi level.", "The resistivity times λ is 17.3 × 10⁻¹⁶ Ω m² in the ab plane and 15.2 along c, with a harmonic mean of 16.6."]}, "run_times": {"this_property": ["r²SCAN single point with band energies (10 atoms, 300 k-points, bands at 60 k-points): 26 s on 4 vCPUs (Intel Xeon).", "r²SCAN single point with band energies, 2 runs (10 atoms, 300 k-points): 10 s (bands at 140 k-points) and 25 s (bands at 320 k-points) on 16 vCPUs (Intel Xeon).", "BoltzTraP2, band interpolation and Boltzmann transport, 2 runs (10 atoms, 8 bands): 10 s (140 irreducible k-points) and 12 s (60 irreducible k-points) on 4 vCPUs (AMD EPYC).", "Together these used 13 vCPU-minutes."]}}